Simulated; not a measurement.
{"material": "amorphous In₅₅Zn₄₅ oxide", "family": "amorphous oxide semiconductors", "design": {"base": "In", "second": "Zn", "second_percent": 45, "third": null, "third_percent": 0, "fourth": null, "fourth_percent": 0}, "nominal_atomic_percent": {"In": 24.18, "O": 56.04, "Zn": 19.78}, "method": "One cell of this glass, which learned potentials quenched from the melt and DFT then relaxed. One cell's values scatter about the glass's. Springs kept the hot anions from pairing. So fast a quench leaves more disorder than a real glass has, and the composition may really crystallise or unmix. VASP then calculated the cells in r²SCAN+rVV10 at one k-point, without spin. A cell counts as relaxed if no force is over 0.15 eV/Å. A learned potential proposes how the ions follow a strain or a field, and directions in which it slides are pinned. That can leave one cell's modulus a fifth too high. The moduli are Voigt's averages, an upper bound. Neighbours are counted within 1.32 times the cation's usual distance to its three nearest anions, and their means are over the cations. The mean bond length averages each kind of bond's median. The formation energy is from the elements' crystals and molecules, whose runs had their own cutoff and k-meshes, with no correction. The electrons' responses are plain r²SCAN's. ε∞ is from our DFT code, by perturbation theory on a 3×3×3 mesh, with the cells as VASP had relaxed them. The ions' part of κ is VASP's, with Born charges from a finite field at one k-point. The spectrum is VASP's, of independent electrons on a 3×3×3 mesh, with the empty bands raised by HSE06's shift. Tauc's line is fitted where α is 30,000 to 200,000 per cm, and no gap is given where it ends well below the cells' lowest transitions. The index is at 633 nm, from our DFT code's ε∞, with that spectrum's dispersion.", "check_against_measurements": {"summary": "Against measurements on dense films and bulk glasses of oxides and oxynitrides, this method's mean error, and its root-mean-square error in a change, were: density 1% low and 5% (45 cases); Young's modulus 18% low and 21% (29 cases); index 1% high and 3% (34 cases); dielectric constant κ 3% low and 37% (76 cases); Tauc gap 13% low and 23% (31 cases, and 1 with no value). Over amorphous materials of all sorts, they were 1% high and 2% for 50 bond lengths, and 1% high and 13% for 53 coordination numbers. No formation energy or thermal conductivity was compared. Those cases had ε∞ from VASP's finite field at one k-point, so the index and κ with our DFT code's ε∞ haven't been compared with measurements.", "properties": {"density": {"bar": "met", "least_change_taken_as_resolved": "12%"}, "Young's modulus": {"bar": "missed, with an error in a change of 21% (23% among films), against a bar of 11% and 64% for predicting no change", "least_change_taken_as_resolved": "26%"}, "refractive index": {"bar": "missed, with an error in a change of 4.1% among films, against a bar of 3.5% and 19% for predicting no change", "least_change_taken_as_resolved": "7%"}, "dielectric constant κ": {"bar": "missed, with an error in a change of 37% (45% among films), against a bar of 15% and 90% for predicting no change", "least_change_taken_as_resolved": "57%"}, "mean bond length": {"bar": "missed, with an error in a change of 2.7% among films, against a bar of 2% and 22% for predicting no change", "least_change_taken_as_resolved": "4%"}, "mean coordination number": {"bar": "missed, with an error in a change of 13% (15% among films), against a bar of 10% and 69% for predicting no change", "least_change_taken_as_resolved": "17%"}}}, "atoms_in_the_cell": {"In": 24, "O": 56, "Zn": 20}, "density_g_per_cm3": 6.344, "youngs_modulus_gpa": 88.904, "mean_coordination": 4.841, "mean_bond_length_angstrom": 2.084, "formation_energy_ev_per_atom": -1.657, "static_dielectric_constant": 13.947, "refractive_index": 2.225, "bulk_modulus_gpa": 92.355, "shear_modulus_gpa": 33.184, "electronic_dielectric_constant": 4.55, "hse06_gap_between_levels_at_gamma_ev": 1.862, "failures": [], "structure_from_the_learned_potential": {"cubic_cell_side_angstrom": 10.949, "positions_angstrom": {"In": [[4.579, 9.788, 9.998], [8.588, 6.082, 2.742], [0.015, 5.73, 7.028], [8.003, 3.199, 6.443], [6.66, 9.077, 2.36], [2.612, 1.508, 4.358], [1.816, 8.363, 5.691], [7.982, 3.331, 1.533], [9.77, 1.963, 8.604], [8.665, 8.385, 5.426], [9.597, 0.584, 3.658], [6.512, 7.207, 8.155], [9.029, 4.98, 9.658], [6.174, 6.171, 0.264], [6.437, 0.641, 4.608], [0.235, 0.096, 6.338], [3.09, 4.109, 1.518], [1.258, 10.271, 9.322], [3.125, 7.321, 8.455], [0.755, 5.914, 2.62], [5.316, 8.697, 5.555], [4.853, 1.099, 1.758], [7.345, 10.883, 7.565], [2.796, 2.021, 9.773]], "O": [[2.362, 10.618, 5.622], [4.867, 4.611, 0.381], [3.228, 0.198, 8.89], [7.604, 2.047, 8.213], [4.383, 8.862, 7.468], [3.579, 8.035, 4.523], [2.148, 3.461, 3.408], [5.729, 7.2, 2.051], [9.602, 7.244, 6.821], [1.019, 4.221, 0.871], [0.82, 9.288, 7.44], [5.798, 7.968, 10.053], [9.526, 3.048, 10.354], [2.177, 3.813, 8.945], [6.091, 3.752, 6.052], [5.441, 0.691, 6.538], [8.17, 5.303, 0.766], [10.526, 9.258, 9.957], [0.35, 1.525, 4.639], [10.149, 4.753, 3.335], [7.308, 4.389, 3.176], [5.276, 9.901, 3.809], [3.183, 2.665, 6.04], [4.738, 2.761, 8.938], [4.681, 5.929, 8.004], [10.734, 5.997, 9.148], [10.596, 10.296, 2.125], [7.181, 9.813, 5.758], [2.024, 8.89, 1.865], [7.925, 8.801, 8.299], [2.727, 8.804, 9.969], [9.546, 3.99, 7.555], [9.488, 1.893, 1.869], [4.39, 5.198, 4.485], [2.908, 0.395, 2.674], [10.172, 9.828, 4.876], [7.636, 0.003, 2.971], [6.305, 10.862, 9.433], [8.251, 1.708, 5.055], [6.523, 7.054, 6.062], [6.765, 1.826, 0.689], [2.815, 6.181, 10.201], [0.941, 4.278, 5.864], [8.031, 7.867, 3.551], [5.107, 2.01, 3.621], [3.549, 2.264, 0.714], [7.142, 5.605, 9.289], [1.111, 0.974, 10.823], [0.797, 1.458, 7.953], [9.452, 0.142, 7.616], [8.114, 9.488, 0.794], [1.932, 6.677, 6.924], [0.659, 7.327, 4.296], [10.268, 7.225, 1.798], [5.065, 10.113, 1.085], [2.756, 6.116, 2.116]], "Zn": [[6.293, 1.931, 9.719], [0.15, 8.758, 3.164], [8.185, 0.464, 1.135], [1.658, 3.049, 7.229], [4.205, 4.629, 9.438], [0.035, 2.528, 0.685], [3.501, 9.465, 3.008], [2.563, 7.556, 0.607], [9.998, 8.836, 0.757], [4.278, 6.684, 3.226], [4.879, 2.511, 7.026], [0.158, 3.399, 4.236], [1.2, 5.108, 10.085], [1.436, 10.811, 1.489], [9.963, 8.52, 8.281], [7.41, 9.277, 10.055], [5.262, 5.533, 6.199], [2.726, 4.465, 5.053], [5.735, 3.801, 4.039], [3.725, 10.748, 7.033]]}}, "structure_relaxed_by_dft": {"cubic_cell_side_angstrom": 10.908, "positions_angstrom": {"In": [[4.577, 9.748, 9.946], [8.531, 6.083, 2.736], [0.035, 5.685, 6.99], [7.993, 3.2, 6.432], [6.626, 9.063, 2.338], [2.615, 1.511, 4.335], [1.793, 8.303, 5.66], [7.983, 3.338, 1.529], [9.762, 1.952, 8.603], [8.627, 8.342, 5.426], [9.552, 0.56, 3.656], [6.491, 7.18, 8.115], [9.0, 4.973, 9.617], [6.156, 6.147, 0.262], [6.402, 0.653, 4.591], [0.253, 0.074, 6.319], [3.099, 4.102, 1.516], [1.249, 10.223, 9.288], [3.112, 7.297, 8.428], [0.741, 5.852, 2.6], [5.299, 8.672, 5.538], [4.835, 1.107, 1.729], [7.336, 10.854, 7.536], [2.75, 2.019, 9.715]], "O": [[2.361, 10.573, 5.593], [4.872, 4.576, 0.4], [3.222, 0.19, 8.87], [7.593, 2.056, 8.196], [4.386, 8.836, 7.461], [3.561, 8.003, 4.522], [2.131, 3.453, 3.374], [5.709, 7.183, 2.038], [9.549, 7.153, 6.784], [1.018, 4.234, 0.875], [0.836, 9.207, 7.42], [5.794, 7.938, 10.01], [9.497, 3.05, 10.339], [2.118, 3.812, 8.895], [6.088, 3.748, 6.021], [5.422, 0.698, 6.517], [8.149, 5.313, 0.748], [10.473, 9.222, 9.917], [0.351, 1.501, 4.631], [10.065, 4.702, 3.286], [7.256, 4.396, 3.149], [5.246, 9.873, 3.799], [3.174, 2.675, 6.007], [4.695, 2.756, 8.902], [4.665, 5.914, 7.967], [10.682, 6.051, 9.113], [10.536, 10.26, 2.131], [7.16, 9.789, 5.734], [1.981, 8.852, 1.895], [7.922, 8.752, 8.241], [2.715, 8.767, 9.95], [9.549, 3.969, 7.552], [9.467, 1.894, 1.888], [4.359, 5.18, 4.46], [2.887, 0.402, 2.652], [10.152, 9.758, 4.869], [7.588, 0.031, 2.951], [6.305, 10.823, 9.396], [8.228, 1.704, 5.047], [6.512, 7.029, 6.018], [6.748, 1.842, 0.688], [2.832, 6.144, 10.169], [0.908, 4.242, 5.805], [7.999, 7.876, 3.534], [5.047, 2.001, 3.607], [3.508, 2.254, 0.692], [7.108, 5.562, 9.23], [1.078, 0.97, 10.778], [0.832, 1.422, 7.948], [9.435, 0.163, 7.583], [8.09, 9.456, 0.791], [1.949, 6.61, 6.889], [0.636, 7.231, 4.299], [10.229, 7.188, 1.798], [5.037, 10.075, 1.074], [2.742, 6.103, 2.111]], "Zn": [[6.265, 1.946, 9.682], [0.152, 8.692, 3.157], [8.173, 0.474, 1.113], [1.634, 3.03, 7.176], [4.184, 4.618, 9.408], [0.05, 2.533, 0.719], [3.462, 9.448, 3.028], [2.564, 7.532, 0.625], [9.972, 8.805, 0.767], [4.257, 6.676, 3.212], [4.866, 2.525, 6.996], [0.121, 3.358, 4.187], [1.182, 5.123, 10.044], [1.41, 10.778, 1.489], [9.956, 8.373, 8.279], [7.424, 9.235, 10.002], [5.23, 5.511, 6.165], [2.691, 4.473, 5.023], [5.698, 3.784, 4.013], [3.71, 10.725, 7.011]]}}, "run_times": ["melt and quench on the learned potential PET-MAD-S 1.6, 6 runs (98 to 100 atoms): 5,509 to 9,706 s each on 4 vCPUs (AMD EPYC, Intel Xeon).", "r²SCAN response to a field in our DFT code, 4 runs (98 to 100 atoms): 29 to 33 s each on one H100."]}